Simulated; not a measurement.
{"material": "amorphous Ge₁₄Te₈₆", "nominal_atomic_percent": {"Ge": 14.0, "Te": 86.0}, "how_its_cells_were_made": "A learned potential (a NEP) cooled 6 melts of about 100 atoms (starting temperature 1200 K) at 0.7 K/ps, under 0.3 GPa, and another, PET-MAD, annealed them. VASP, in r²SCAN+rVV10 without spin, then relaxed each glass's atoms and volume at 0 K. The melts were cooled under a load, which was chosen to bring six trial glasses near their measured densities. So fast a quench leaves more disorder than a real glass has, and the composition may really crystallise or unmix.", "cell": "Number 3 of 6. One cell's values scatter about the glass's.", "atoms_in_the_cell": {"Ge": 14, "Te": 86}, "structure": {"method": "A learned potential's quench, last relaxed in r²SCAN+rVV10 by our DFT code.", "cubic_cell_side_angstrom": 15.312, "positions_angstrom": {"Ge": [[13.52, 5.56, 4.4], [12.8, 4.71, 14.44], [3.45, 8.22, 2.76], [1.59, 5.85, 6.62], [5.17, 10.98, 5.71], [3.46, 13.82, 3.26], [10.63, 14.38, 4.3], [6.18, 9.54, 12.95], [11.77, 2.3, 5.74], [14.47, 14.1, 14.72], [4.99, 11.93, 9.91], [10.84, 9.32, 10.64], [5.75, 5.32, 1.14], [11.36, 1.29, 13.94]], "Te": [[6.12, 12.88, 12.17], [14.47, 2.99, 0.19], [3.66, 13.02, 13.43], [2.38, 4.36, 4.64], [13.53, 9.3, 10.81], [7.3, 11.63, 3.86], [7.34, 6.09, 3.09], [2.51, 10.21, 6.63], [0.52, 11.44, 8.28], [7.73, 2.95, 5.44], [11.1, 4.13, 7.47], [12.52, 9.88, 7.77], [10.91, 6.21, 4.94], [5.3, 0.52, 8.82], [5.63, 13.26, 1.79], [5.35, 3.96, 11.03], [0.72, 8.49, 3.06], [6.91, 9.06, 0.17], [0.5, 3.0, 11.96], [1.73, 12.13, 2.29], [8.3, 1.23, 11.39], [7.14, 0.32, 2.01], [15.12, 5.98, 2.32], [14.19, 6.71, 13.5], [0.16, 15.13, 6.24], [8.86, 0.48, 14.13], [6.02, 0.57, 5.71], [13.93, 2.95, 4.44], [10.48, 7.99, 8.45], [8.56, 11.3, 0.49], [14.6, 12.44, 5.99], [3.47, 10.2, 13.36], [10.6, 11.84, 9.76], [11.31, 3.57, 12.6], [13.08, 15.09, 12.69], [5.5, 4.6, 6.87], [9.47, 13.2, 11.95], [13.7, 5.77, 10.85], [0.33, 0.19, 8.96], [8.61, 6.27, 10.75], [0.04, 9.88, 0.25], [3.23, 10.09, 10.56], [9.37, 8.3, 12.53], [3.72, 6.86, 0.5], [4.55, 3.11, 1.95], [12.0, 15.23, 6.89], [7.02, 3.35, 8.87], [8.89, 9.84, 5.51], [3.95, 13.45, 5.8], [2.24, 0.71, 2.98], [5.58, 7.57, 4.74], [13.27, 12.0, 11.4], [10.1, 8.2, 2.98], [12.22, 1.62, 1.06], [12.85, 12.97, 1.18], [1.85, 4.53, 14.01], [14.49, 6.87, 6.48], [9.16, 3.96, 0.85], [7.39, 6.85, 6.84], [11.19, 11.36, 5.65], [9.64, 14.4, 1.53], [0.12, 11.96, 13.38], [13.53, 1.76, 9.86], [10.54, 11.32, 13.8], [5.54, 1.2, 11.75], [12.26, 9.95, 2.93], [13.39, 14.4, 3.48], [6.01, 7.03, 10.12], [6.55, 10.9, 8.08], [3.38, 13.88, 9.23], [3.21, 7.7, 7.58], [11.2, 5.84, 0.9], [12.84, 8.82, 0.23], [7.3, 4.94, 14.38], [3.81, 2.59, 14.68], [9.53, 15.3, 8.19], [3.22, 2.48, 6.51], [13.89, 4.03, 8.19], [1.78, 0.57, 12.32], [9.93, 1.79, 3.98], [4.92, 7.13, 12.71], [8.12, 14.0, 6.18], [1.74, 4.41, 8.83], [3.82, 10.52, 1.38], [1.37, 0.24, 15.26], [0.79, 6.89, 9.92]]}}, "density": {"method": "The volume that VASP's r²SCAN+rVV10 gave after the learned potential's quench.", "known_error": "It was about 4% under the measured density in 32 chalcogenide glasses and films.", "g_per_cm3": 5.55}, "thermal_conductivity": {"method": "Calculated by the harmonic theory of Allen and Feldman, in r²SCAN+rVV10 without spin, by our plane-wave PAW DFT code. That relaxed the cell's atoms again at its volume, to 0.003 eV/Å, and found its force constants by perturbation theory, at 300 eV and Γ. They were interpolated to 4×4×4 wavevectors. The long-ranged forces of the Born charges are left out in this cell, where the filled and empty levels at that k-point, which may be a defect's, lie within 0.5 eV, and the levels there are smeared by 0.05 eV. A mode's diffusivity sums its couplings to the others by the heat flux, and we gave that sum's delta function a Gaussian's standard deviation of 0.26 meV, which is four spacings of the lower half of the modes. The modes have Bose–Einstein statistics, and the structure is frozen at every temperature. Anharmonicity, the long free paths of sound waves, any electrons' heat and a film's interfaces are left out.", "known_error": "It usually reads low, and it failed its check on changes. For about 35 chalcogenide glasses and films at room temperature, it gave a median of about 0.75 of the measured value, and 0.6 to 1.15 for eight in ten. Most bulk selenides read about 0.7, as did Ge₂Sb₂Te₅, the best-measured film, while one laboratory's films and two Te-rich glasses mostly read high. It followed the changes among bulk Ge–Ga–Se glasses, but among like tellurides it did worse than assuming none. Other temperatures are unchecked, and many such glasses soften or crystallise below 600 K.", "at_300_k_w_per_m_k": 0.132, "along_x_y_and_z_at_300_k_w_per_m_k": [0.121, 0.137, 0.138], "by_temperature_w_per_m_k": {"100 K": 0.126, "150 K": 0.13, "200 K": 0.131, "250 K": 0.132, "300 K": 0.132, "400 K": 0.132, "500 K": 0.132, "600 K": 0.133}}, "run_times": ["r²SCAN+rVV10 relaxation, perturbation theory and Allen–Feldman sums in our DFT code (100 atoms): 3,610 s on 16 vCPUs (AMD EPYC)."]}